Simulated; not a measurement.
{"formula": "CuZnGaSe3", "space_group": "Cm", "property": "phonon spectrum", "method": {"name": "harmonic phonons by finite displacements in r²SCAN", "program": "The DFT code for the forces and phonopy 4.13 for the dynamical matrices, with our own scripts for the force constants, their interpolation and the sums", "known_error": "In our tests of r²SCAN on insulators without moments, the highest optical frequency at Γ, without any longitudinal shift, was typically 1.3% from the measured one (91 crystals) and the entropy at 298 K 1.2% (62), with nine in ten within about 6 and 4%, but one soft polar mode was 30% too low. Those tests had phonopy's usual interpolation, and not this one, which hasn't been tested against measurement. It's least sure for the softest sound waves, which it can make too stiff or too soft, and so for the displacements, above all in layers, chains or molecules."}, "notes": ["The force constants are from frozen waves at 6 distinct wavevectors, on a superlattice that is at least 7 Å across.", "The LO–TO splitting is from Born charges and ε∞ found by perturbation theory with r²SCAN.", "The optical frequencies at Γ are without the shift of the longitudinal modes.", "On a superlattice under 10 Å across the displacements may be off by 5% or more, since it has few of the long waves on which they rest.", "The sums over the modes are given whether or not the crystal survives to each temperature, and leave out anharmonicity and thermal expansion.", "An instability between the calculated wavevectors could be missed, as could a weak one to a uniform strain.", "The Debye temperature is that of a Debye spectrum with the same mean frequency, and can lie far from the usual one, which rests on the sound waves.", "Wavevectors q are in the reciprocal axes of the conventional cell.", "The remaining notes are on the crystal's structure and ground state.", "r²SCAN puts Cu's and Ag's filled d levels too high, so such a compound's gap is typically 0.6 to 1.1 eV too narrow, and can close."], "structure": {"cell": {"a": 13.153, "b": 3.971, "c": 5.63, "beta": 115.33}, "sites": [["Cu", "2a", 0, 0, 0], ["Zn", "2a", 0.3358, 0, 0.3422], ["Ga", "2a", 0.6635, 0, 0.6838], ["Se", "2a", 0.1636, 0, 0.4212], ["Se", "2a", 0.4996, 0, 0.763], ["Se", "2a", 0.8347, 0, 0.0857]], "relaxed_in": "r²SCAN", "starting_structure": "a calculated one from the Materials Project"}, "values": {"has_imaginary_modes": false, "highest_frequency_cm-1": 278, "optical_frequencies_at_gamma_cm-1": [60, 76, 92, 96, 151, 154, 177, 192, 198, 201, 206, 208, 220, 247, 263], "highest_longitudinal_frequency_at_gamma_cm-1": 278, "frequencies_at_zone_boundary_cm-1": {"q = (1, 0, 0)": [43, 48, 66, 68, 71, 72, 107, 112, 163, 178, 197, 198, 204, 206, 208, 228, 255, 275], "q = (1, 0, 1/2)": [50, 56, 57, 65, 66, 70, 116, 126, 153, 184, 193, 199, 206, 207, 208, 225, 254, 271], "q = (0, 0, 1/2)": [51, 55, 56, 65, 65, 72, 119, 123, 154, 180, 197, 199, 205, 206, 207, 227, 257, 269], "q = (1/2, 1/2, 1/2)": [53, 55, 72, 81, 91, 94, 152, 159, 161, 179, 188, 203, 208, 210, 216, 224, 235, 262], "q = (1/2, 1/2, 0)": [63, 67, 74, 79, 84, 88, 142, 147, 168, 186, 192, 201, 208, 210, 220, 225, 236, 264]}, "dispersion_cm-1": {"(ζ, 0, 0)": {"ζ = 0": [0, 0, 0, 60, 76, 92, 96, 151, 155, 177, 192, 198, 206, 207, 208, 225, 249, 277], "ζ = 1/4*": [14, 21, 30, 59, 75, 89, 93, 147, 157, 177, 193, 198, 206, 208, 208, 226, 250, 277], "ζ = 1/2*": [27, 40, 56, 60, 74, 82, 87, 140, 160, 178, 194, 197, 206, 207, 208, 227, 252, 276], "ζ = 3/4*": [37, 52, 55, 72, 74, 78, 87, 127, 162, 178, 196, 197, 206, 206, 208, 228, 254, 276], "ζ = 1": [43, 48, 66, 68, 71, 72, 107, 112, 163, 178, 197, 198, 204, 206, 208, 228, 255, 275]}, "(0, ζ, 0)": {"ζ = 0": [0, 0, 0, 60, 76, 92, 96, 151, 154, 177, 192, 201, 201, 206, 220, 238, 247, 263], "ζ = 1/4*": [39, 51, 71, 82, 84, 91, 102, 157, 161, 175, 188, 198, 205, 212, 219, 234, 241, 262], "ζ = 1/2*": [62, 66, 74, 79, 82, 90, 139, 156, 163, 186, 191, 203, 207, 210, 221, 224, 236, 264], "ζ = 3/4*": [58, 59, 65, 69, 76, 99, 126, 132, 160, 180, 188, 199, 205, 210, 219, 230, 243, 270], "ζ = 1": [43, 48, 66, 68, 71, 72, 107, 112, 163, 178, 197, 198, 204, 206, 208, 228, 255, 275]}, "(0, 0, ζ)": {"ζ = 0": [0, 0, 0, 60, 76, 92, 96, 151, 155, 177, 192, 198, 201, 206, 208, 232, 261, 263], "ζ = 1/8*": [19, 20, 35, 59, 75, 88, 93, 151, 153, 178, 192, 198, 203, 206, 207, 232, 260, 264], "ζ = 1/4*": [35, 39, 56, 68, 72, 78, 86, 148, 152, 179, 194, 198, 206, 206, 207, 230, 259, 266], "ζ = 3/8*": [48, 53, 54, 65, 68, 78, 97, 138, 153, 180, 196, 199, 205, 207, 207, 228, 257, 268], "ζ = 1/2": [51, 55, 56, 65, 65, 72, 119, 123, 154, 180, 197, 199, 205, 206, 207, 227, 257, 269]}}, "density_of_states": {"bin_width_cm-1": 20, "percent_of_modes": [0, 1, 8, 16, 9, 2, 3, 10, 4, 12, 18, 8, 3, 6]}, "mean_frequency_cm-1": 154, "mean_frequency_by_element_cm-1": {"Cu": 121, "Zn": 145, "Ga": 173, "Se": 162}, "debye_temperature_of_the_mean_frequency_K": 296, "widest_gap_cm-1": 7, "branch_groups": [{"branches": 9, "range_cm-1": [0, 168], "kinetic_energy_percent": {"Se": 40, "Cu": 26, "Zn": 19, "Ga": 15}}, {"branches": 9, "range_cm-1": [175, 278], "kinetic_energy_percent": {"Se": 60, "Ga": 18, "Zn": 14}}], "zero_point_energy_meV_per_atom": 28.7, "vibrational_free_energy_meV_per_atom": {"50 K": 28, "100 K": 23, "200 K": 2, "298 K": -31, "600 K": -173, "1000 K": -422}, "vibrational_entropy_J_per_K_mol_atoms": {"50 K": 4.8, "100 K": 13.4, "200 K": 27.1, "298 K": 36.2, "600 K": 53.2, "1000 K": 65.8}, "isochoric_heat_capacity_J_per_K_mol_atoms": {"50 K": 8.3, "100 K": 16.6, "200 K": 22.2, "298 K": 23.6, "600 K": 24.6, "1000 K": 24.8}, "isochoric_specific_heat_at_298_K_J_per_g_K": 0.325, "mean_on_site_force_constant_N_per_m": {"Cu": 66, "Zn": 98, "Ga": 149, "Se": 143}, "rms_displacement_along_one_axis_at_298_K_Å": {"Cu": 0.128, "Zn": 0.114, "Ga": 0.1, "Se": 0.097}, "rms_displacement_along_one_axis_at_0_K_Å": {"Cu": 0.053, "Zn": 0.049, "Ga": 0.044, "Se": 0.042}, "rms_displacement_by_axis_at_298_K_Å": {"Cu": {"a": 0.127, "b": 0.125, "c": 0.131}, "Zn": {"a": 0.116, "b": 0.115, "c": 0.115}, "Ga": {"a": 0.097, "b": 0.101, "c": 0.102}, "Se": {"a": 0.095, "b": 0.098, "c": 0.097}}}, "ground_state": {"method": "r²SCAN", "program": "dft", "energy_above_hull_meV_per_atom": 15, "magnetic_order": "none"}, "notes_on_the_results": {"notes": ["For the interpolation, each force constant, apart from the dipoles' part, which is summed by Ewald's method, is shared among its pair's periodic images, with weights that fall as the seventh power of their distance, and the shares are then adjusted to meet Born and Huang's conditions of rotational invariance and zero stress. That leaves the modes at the superlattice's own wavevectors as they were calculated.", "The zone's boundary is listed only where a wave doubles the cell. The softest mode there has 50% of its kinetic energy on Se, 22% on Cu and 18% on Ga, and moves the atoms mostly along b. Cu moves furthest.", "The dispersion's lines are in the reciprocal axes of the conventional cell, and run from Γ up to the wave that doubles the primitive cell. A point with * is interpolated, which is least sure for the lowest branches, and can make a real mode imaginary, or an imaginary one real. At ζ = 0 the longitudinal modes have their shift for that direction. On a superlattice under 10 Å across, a low mode with * can be off by half or more, as one was in our test of HfVGe."]}, "run_times": {"this_property": ["r²SCAN single point, 25 runs (6 atoms, 384 k-points): 39 to 57 s each on 4 vCPUs (AMD EPYC), summing to 21 min.", "r²SCAN single point, 72 runs (12 atoms, 192 k-points): 19 to 94 s each on 16 vCPUs, summing to 36 min.", "r²SCAN DFPT permittivity and Born charges with their ground state (6 atoms, 320 k-points, further k-points of its own for the field's response): 58 s on 16 vCPUs (AMD EPYC).", "phonopy, phonon spectrum and thermal properties from given force constants (6 atoms): 2 s on 4 vCPUs (AMD EPYC).", "phonopy, phonon spectrum and thermal properties from given force constants (6 atoms): 7 s on 1 vCPU (Intel Xeon).", "phonopy, phonon density of states from given force constants (6 atoms): 3 s on 1 vCPU (Intel Xeon).", "phonopy, phonon dispersion from given force constants (6 atoms): 1 s on 1 vCPU (Intel Xeon).", "Together these used 11 vCPU-hours."]}}